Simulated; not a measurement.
{"formula": "Fe2Rh6Pd", "space_group": "C2/m", "property": "Bader charges", "method": {"name": "r²SCAN, with Bader's analysis of the density", "program": "our DFT code", "known_error": "In our tests on over 100 crystals, our DFT code's and VASP's mean charges of an element differed by 0.01 e in the median, and by about 0.3 e at most, in perchlorates, where our DFT code's match a calculation with all the electrons."}, "notes": ["Sites are numbered by element in the order of the structure's list, and are given only where an element's atoms differ by 0.05 e or more.", "A Bader charge is not an oxidation state: in a salt it's usually smaller, and in an alloy it also counts how the atoms share the space.", "Our own script averages the atoms' charges, and gives any maximum of the density on a bond between two like atoms of a non-metal or metalloid to those atoms.", "Electrons between the atoms, as in an electride, count as an atom's unless the density has a maximum there.", "The remaining notes are on the crystal's structure and ground state.", "r²SCAN puts the magnetic metals Cr, Fe and Co too low in energy beside many of their compounds, so one that has been made can seem unstable, most of all where that element is among its competing phases.", "r²SCAN can give a metal moments that are too large, or that the real one lacks, and can choose the wrong order."], "values": {"mean_charges_e": {"Fe": 0.75, "Rh": -0.2, "Pd": -0.27}, "charges_of_unlike_sites_e": {"Rh1": -0.18, "Rh2": -0.18, "Rh3": -0.25}, "mean_basin_volumes_Å3": {"Fe": 10.1, "Rh": 14.6, "Pd": 14.7}}, "structure": {"cell": {"a": 8.417, "b": 3.805, "c": 8.034, "beta": 107.66}, "sites": [["Fe", "4i", 0.3311, 0, 0.7774], ["Rh", "4i", 0.0006, 0, 0.3342], ["Rh", "4i", 0.3321, 0, 0.4453], ["Rh", "4i", 0.3346, 0, 0.1161], ["Pd", "2a", 0, 0, 0]], "relaxed_in": "r²SCAN", "starting_structure": "a calculated one from the Alexandria database"}, "ground_state": {"method": "r²SCAN", "program": "our DFT code", "energy_above_hull_meV_per_atom": 67, "magnetic_order": "antiferromagnetic"}, "run_times": {"this_property": ["Our DFT code, r²SCAN single point with Bader charges (9 atoms, 768 k-points, spin-polarised): 3.8 min on 16 vCPUs (Intel Xeon)."]}}